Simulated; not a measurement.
{"formula": "LaMgCuSn2", "space_group": "I-4m2", "property": "electric field gradients and quadrupole couplings", "method": {"name": "r²SCAN", "program": "dft", "known_error": "In our tests on 74 crystals, 83 quadrupole couplings of various elements lay typically 10% from the measured ones, and within 25% four times in five, though small ones can be far off."}, "notes": ["The gradients are for atoms at rest. Vzz is the tensor's principal value of largest size. A coupling is the size of eQVzz/h, for the isotope's tabulated quadrupole moment Q (Stone, IAEA, INDC(NDS)-0833, 2021).", "Spin–orbit coupling is left out, which can move the gradients at and beside Sn. In our tests it moved some heavy elements' by next to nothing, and Bi's in Bi₂Se₃ by over half."], "caution": "Some of these results are doubtful; see the notes after them.", "values": {"sites": {"La": {"Vzz_1e21_V_per_m2": 4.58, "asymmetry": 0.0, "isotope": "139La", "quadrupole_coupling_size_MHz": 22.8, "highest_NQR_line_MHz": 4.89}, "Mg": {"Vzz_1e21_V_per_m2": -0.71, "asymmetry": 0.0, "isotope": "25Mg", "quadrupole_coupling_size_MHz": 3.42, "highest_NQR_line_MHz": 1.03}, "Cu": {"Vzz_1e21_V_per_m2": -0.65, "asymmetry": 0.0, "Vzz_axis": "along c", "isotope": "63Cu", "quadrupole_coupling_size_MHz": 3.48, "highest_NQR_line_MHz": 1.74}, "Sn": {"Vzz_1e21_V_per_m2": 15.1, "asymmetry": 0.59}}}, "structure": {"cell": {"a": 4.497, "c": 11.906}, "sites": [["La", "2a", 0, 0, 0], ["Mg", "2c", 0, 0.5, 0.25], ["Cu", "2d", 0, 0.5, 0.75], ["Sn", "4e", 0, 0, 0.3813]], "relaxed_in": "r²SCAN", "starting_structure": "a calculated one from the Alexandria database"}, "ground_state": {"method": "r²SCAN", "program": "dft", "energy_above_hull_meV_per_atom": 83, "magnetic_order": "none"}, "notes_on_the_results": {"notes": ["By Löwdin's projections, Cu's d orbitals hold 9.78 electrons, and dxy + dx²−y² − (dxz + dyz)/2 − dz² is +0.01, with z along the axis of Vzz. These counts move charge from anions to cations, so they compare only between sites with like neighbours, and to about 0.03 electron. A positive imbalance makes Vzz more positive, but uneven p orbitals, which aren't counted, often outweigh it.", "At La, Mg and Sn, a coarser mesh of k-points may change the gradient by up to a quarter, or by 0.04 × 10²¹ V/m² where it is small."]}, "run_times": {"this_property": ["r²SCAN single point with electric field gradients (5 atoms, 3,888 k-points): 17 s on 16 vCPUs (AMD EPYC).", "r²SCAN single point with electric field gradients (5 atoms, 1,600 k-points): 64 s on 4 vCPUs (Intel Xeon).", "r²SCAN single point (5 atoms, 864 k-points): 28 s on 4 vCPUs (AMD EPYC).", "Together these used 11 vCPU-minutes."]}}